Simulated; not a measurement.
{"formula": "NaBeSb", "space_group": "P6_3/mmc", "property": "effective masses", "method": {"name": "r²SCAN without spin–orbit coupling or phonons, as the bare bands' conductivity masses, averaged over each edge's carriers at 300 K", "program": "Our DFT code and BoltzTraP2 26.3.1", "known_error": "In our tests against HSE06 with spin–orbit coupling, r²SCAN's mean masses were 8% off for the electrons of 12 semiconductors and 13% off for the holes of nine, which were mostly too light."}, "notes": ["A carrier's mass is the harmonic mean over directions.", "The distance to the next band is the least at one k-point, among the states within 0.1 eV of the edge.", "Spin–orbit coupling on its heavy atoms can change the masses markedly.", "Spin–orbit coupling splits a degenerate valence top, and can make the holes' density-of-states mass lighter.", "Coordinates of k are in the reciprocal axes of the conventional cell.", "The remaining notes are on the crystal's structure and ground state.", "The gap in r²SCAN is typically 20 to 30% too narrow, by our tests.", "With spin–orbit coupling a gap in r²SCAN is usually too narrow, so it needn't be nearer the real one than the gap without."], "caution": "The crystal's structure or ground state is in some doubt; see the notes after the results.", "structure": {"cell": {"a": 4.153, "c": 9.283}, "sites": [["Na", "2a", 0, 0, 0], ["Be", "2c", "1/3", "2/3", 0.25], ["Sb", "2d", "1/3", "2/3", 0.75]], "relaxed_in": "r²SCAN", "starting_structure": "a measured one from the Crystallography Open Database"}, "values": {"electron_mass_mₑ": 0.51, "electron_masses_by_direction_mₑ": {"in the ab plane": 0.57, "along c": 0.42}, "electron_density_of_states_mass_mₑ": 2.1, "effective_density_of_conduction_states_at_300_K_per_cm3": 7.5e+19, "conduction_bottom_at": "near k = (0.5, 0, 0.27)", "distance_to_the_next_conduction_band_eV": 0.41, "hole_mass_mₑ": 0.42, "hole_masses_by_direction_mₑ": {"in the ab plane": 0.29, "along c": 4.5}, "hole_density_of_states_mass_mₑ": 1.1, "effective_density_of_valence_states_at_300_K_per_cm3": 3e+19, "valence_top_at": "Γ", "distance_to_the_next_valence_band_eV": 0.0}, "ground_state": {"method": "r²SCAN", "program": "our DFT code", "energy_above_hull_meV_per_atom": 3, "magnetic_order": "none"}, "notes_on_the_results": {"notes": ["Two bands meet at the valence top.", "The remaining notes are on the crystal's structure and ground state.", "Only estimates put some other structures of this formula higher, so one may still be lower. They rest partly on a stored DFT result in VASP's r²SCAN+D3, shifted by a fit to the scale of our DFT code's r²SCAN, and partly on a structure that a learned potential relaxed, and DFT didn't."]}, "run_times": {"this_property": ["Our DFT code, r²SCAN single point with band energies, 5 runs (6 atoms, 108 k-points): from 4 s (bands at 1 k-point) to 10 s (bands at 244 k-points) on 4 vCPUs (AMD EPYC), summing to 36 s.", "Our DFT code, r²SCAN single point with band energies, 2 runs (6 atoms, 108 k-points, bands at 320 k-points): 5 to 8 s each on 16 vCPUs (AMD EPYC).", "BoltzTraP2, band interpolation and Boltzmann transport (6 atoms, 6 bands, 678 irreducible k-points): 52 s on 4 vCPUs (AMD EPYC).", "Together these used 9.3 vCPU-minutes."]}}